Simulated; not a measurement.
{"formula": "Hf2Ti5In5", "space_group": "C2/m", "property": "Bader charges", "method": {"name": "r²SCAN, with Bader's analysis of the density", "program": "our DFT code", "known_error": "In our tests on over 100 crystals, our DFT code's and VASP's mean charges of an element differed by 0.01 e in the median, and by about 0.3 e at most, in perchlorates, where our DFT code's match a calculation with all the electrons."}, "notes": ["Sites are numbered by element in the order of the structure's list, and are given only where an element's atoms differ by 0.05 e or more.", "A Bader charge is not an oxidation state: in a salt it's usually smaller, and in an alloy it also counts how the atoms share the space.", "Our own script averages the atoms' charges, and gives any maximum of the density on a bond between two like atoms of a non-metal or metalloid to those atoms.", "Electrons between the atoms, as in an electride, count as an atom's unless the density has a maximum there.", "The values leave out spin–orbit coupling.", "The remaining notes are on the crystal's structure and ground state.", "r²SCAN can give a metal moments that are too large, or that the real one lacks, and can choose the wrong order."], "structure": {"cell": {"a": 13.798, "b": 3.877, "c": 9.854, "beta": 115.99}, "sites": [["Hf", "4i", 0.0837, 0, 0.7549], ["Ti", "2a", 0, 0, 0], ["Ti", "4i", 0.1702, 0, 0.5065], ["Ti", "4i", 0.2514, 0, 0.2523], ["In", "2d", 0, 0.5, 0.5], ["In", "4i", 0.331, 0, 0.9925], ["In", "4i", 0.4042, 0, 0.7384]], "relaxed_in": "r²SCAN", "starting_structure": "a calculated one from the Alexandria database"}, "values": {"mean_charges_e": {"Hf": 0.68, "Ti": 0.72, "In": -0.99}, "charges_of_unlike_sites_e": {"Ti1": 0.86, "Ti2": 0.67, "Ti3": 0.7, "In1": -1.1, "In2": -0.88, "In3": -1.05}, "mean_basin_volumes_Å3": {"Hf": 19.1, "Ti": 14.7, "In": 25.0}}, "ground_state": {"method": "r²SCAN", "program": "our DFT code", "energy_above_hull_meV_per_atom": 43, "magnetic_order": "antiferromagnetic"}, "run_times": {"this_property": ["Our DFT code, r²SCAN single point with Bader charges (24 atoms, 216 k-points, spin-polarised): 5.6 min on 16 vCPUs (Intel Xeon)."]}}